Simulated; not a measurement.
{"material": "amorphous Mg₀.₉Hf₀.₁O₀.₆₇N₀.₂₉ on GaN", "family": "amorphous insulators on GaN and silicon carbide", "design": {"channel": "GaN", "host": "Mg", "guest": "Hf", "share": 0.1, "nitrogen": 0.3}, "what": "one periodic stack of amorphous Mg₀.₉Hf₀.₁O₀.₆₇N₀.₂₉ and GaN(0001), with two interfaces", "formula": "Ga120Hf7Mg63H18N142O53", "method": "Quenched from the melt with the learned potential PET-MAD, and partly relaxed in r²SCAN with the channel's inner planes held. The barriers use this stack's line-up, HSE06 edges for the channel, and dielectric-dependent PBE0 edges for the vibrating glass. The channel is two mirrored halves, whose backs are capped with hydrogen and face each other across a gap.", "check_against_measurements": {"summary": "Barriers for holes were compared with 18 photoemission values from three groups, mostly of simple oxides on GaN. A change of insulator within one group's values was 0.63 eV off, against 1.03 eV for predicting no change, but among the metal oxides alone it was hardly better than predicting no change. Barriers for electrons failed the same check (1.6 eV off, no better than no change), and oxynitrides, the interface's own dipole and the other properties are unchecked.", "properties": {"barrier for holes": {"bar": "missed, with an error in a change of 0.63 eV, where 0.5 was allowed and predicting no change gives 1.03", "least_change_taken_as_resolved": "0.65 eV"}}, "failed": {"barrier for electrons": "an error in a change of 1.63 eV, against a bar of 0.50 and 1.60 for predicting no change"}}, "known_limit": "Against 12 measured cases on GaN and SiC, ten of this method's conduction edges were within about 0.8 eV, as often high as low. MgO's was about 3 eV too low, and that of an oxide of Al and Ti 1.5 eV too high. So a change in the barrier for electrons between insulators was no better than predicting none.", "caveats": ["By our own rule, a cell is partly crystallised if its cations' strongest Bragg peak is over half a perfect crystal's. Glassy ones have 0.15 to 0.4 of it, and some lie between.", "The hybrid's gaps of these glasses can miss those of real films by about 2 eV either way. Silica's is 9.9 eV against a measured 8.9 (Afanas'ev and Stesmans, 2000), and MgO's barriers on GaN are 2.3 eV for holes and 0.1 for electrons, against a measured 1.2 and 2.8 (Supardan and colleagues, 2019)."], "why_null": "On GaN, this method put the conduction edge about 3 eV too low for MgO, and 1.5 eV too high for an oxide of Al and Ti, so it gives no barrier for electrons for insulators like those.", "against_photoemission": "This very pair wasn't compared. In the check's MgO on GaN, the insulator's conduction edge over the channel's valence edge is 2.91 eV below one group's measured value, and the barrier for holes is 1.12 eV above one group's measured value. Nitrogen moves the valence edge, and this design may miss by another amount.", "quench_ps": 13.8, "partly_crystallised": false, "strongest_bragg_peak_of_the_cations": 0.308, "barriers_ev": {"electrons": null, "holes": 0.566}, "r2scan_gap_at_one_k_point_ev": 1.758, "largest_force_left_ev_angstrom": 0.039, "structure_from_learned_potential": {"lattice_angstrom": [[9.567, 5.524, 0.0], [-9.567, 5.524, 0.0], [0.0, 0.0, 47.185]], "sites_fractional": [["Ga", 0.9966, 0.4933, 0.5985], ["Ga", 0.1638, 0.8287, 0.5947], ["Ga", 0.9986, 0.9978, 0.5915], ["Ga", 0.1641, 0.3285, 0.5861], ["Ga", 0.3313, 0.6658, 0.5939], ["Ga", 0.3307, 0.1604, 0.5958], ["Ga", 0.5019, 0.4934, 0.594], ["Ga", 0.6659, 0.8287, 0.5944], ["Ga", 0.4929, 0.9929, 0.5966], ["Ga", 0.666, 0.3295, 0.5977], ["Ga", 0.833, 0.6601, 0.5956], ["Ga", 0.8301, 0.16, 0.5948], ["N", 0.1626, 0.6608, 0.5816], ["N", 0.3283, 0.9936, 0.5805], ["N", 0.1655, 0.1635, 0.5791], ["N", 0.3334, 0.4971, 0.5814], ["N", 0.4996, 0.8277, 0.5809], ["N", 0.4988, 0.3278, 0.5809], ["N", 0.6672, 0.6623, 0.5815], ["N", 0.8296, 0.9952, 0.5803], ["N", 0.6645, 0.1614, 0.5818], ["N", 0.8339, 0.4962, 0.5818], ["N", 0.9969, 0.828, 0.5811], ["N", 0.9964, 0.3284, 0.581], ["Ga", 0.1653, 0.6657, 0.5402], ["Ga", 0.3332, 0.9991, 0.5398], ["Ga", 0.1676, 0.1647, 0.5379], ["Ga", 0.3357, 0.5019, 0.5386], ["Ga", 0.5005, 0.834, 0.5398], ["Ga", 0.5005, 0.3319, 0.5401], ["Ga", 0.6677, 0.6666, 0.5398], ["Ga", 0.8322, 0.9997, 0.5392], ["Ga", 0.6655, 0.1662, 0.5406], ["Ga", 0.8329, 0.4989, 0.5406], ["Ga", 0.9996, 0.8314, 0.5396], ["Ga", 0.9969, 0.3333, 0.539], ["N", 0.0, 0.5, 0.526], ["N", 0.1667, 0.8333, 0.526], ["N", 0.0, 0.0, 0.526], ["N", 0.1667, 0.3333, 0.526], ["N", 0.3333, 0.6667, 0.526], ["N", 0.3333, 0.1667, 0.526], ["N", 0.5, 0.5, 0.526], ["N", 0.6667, 0.8333, 0.526], ["N", 0.5, 0.0, 0.526], ["N", 0.6667, 0.3333, 0.526], ["N", 0.8333, 0.6667, 0.526], ["N", 0.8333, 0.1667, 0.526], ["Ga", 0.0, 0.5, 0.4845], ["Ga", 0.1667, 0.8333, 0.4845], ["Ga", 0.0, 0.0, 0.4845], ["Ga", 0.1667, 0.3333, 0.4845], ["Ga", 0.3333, 0.6667, 0.4845], ["Ga", 0.3333, 0.1667, 0.4845], ["Ga", 0.5, 0.5, 0.4845], ["Ga", 0.6667, 0.8333, 0.4845], ["Ga", 0.5, 0.0, 0.4845], ["Ga", 0.6667, 0.3333, 0.4845], ["Ga", 0.8333, 0.6667, 0.4845], ["Ga", 0.8333, 0.1667, 0.4845], ["N", 0.1667, 0.6667, 0.471], ["N", 0.3333, 1.0, 0.471], ["N", 0.1667, 0.1667, 0.471], ["N", 0.3333, 0.5, 0.471], ["N", 0.5, 0.8333, 0.471], ["N", 0.5, 0.3333, 0.471], ["N", 0.6667, 0.6667, 0.471], ["N", 0.8333, 1.0, 0.471], ["N", 0.6667, 0.1667, 0.471], ["N", 0.8333, 0.5, 0.471], ["N", 0.0, 0.8333, 0.471], ["N", 1.0, 0.3333, 0.471], ["Ga", 0.1667, 0.6667, 0.4295], ["Ga", 0.3333, 1.0, 0.4295], ["Ga", 0.1667, 0.1667, 0.4295], ["Ga", 0.3333, 0.5, 0.4295], ["Ga", 0.5, 0.8333, 0.4295], ["Ga", 0.5, 0.3333, 0.4295], ["Ga", 0.6667, 0.6667, 0.4295], ["Ga", 0.8333, 1.0, 0.4295], ["Ga", 0.6667, 0.1667, 0.4295], ["Ga", 0.8333, 0.5, 0.4295], ["Ga", 0.0, 0.8333, 0.4295], ["Ga", 1.0, 0.3333, 0.4295], ["N", 0.0, 0.5, 0.4159], ["N", 0.1667, 0.8333, 0.4159], ["N", 0.0, 0.0, 0.4159], ["N", 0.1667, 0.3333, 0.4159], ["N", 0.3333, 0.6667, 0.4159], ["N", 0.3333, 0.1667, 0.4159], ["N", 0.5, 0.5, 0.4159], ["N", 0.6667, 0.8333, 0.4159], ["N", 0.5, 0.0, 0.4159], ["N", 0.6667, 0.3333, 0.4159], ["N", 0.8333, 0.6667, 0.4159], ["N", 0.8333, 0.1667, 0.4159], ["Ga", 0.0, 0.5, 0.3745], ["Ga", 0.1667, 0.8333, 0.3745], ["Ga", 0.0, 0.0, 0.3745], ["Ga", 0.1667, 0.3333, 0.3745], ["Ga", 0.3333, 0.6667, 0.3745], ["Ga", 0.3333, 0.1667, 0.3745], ["Ga", 0.5, 0.5, 0.3745], ["Ga", 0.6667, 0.8333, 0.3745], ["Ga", 0.5, 0.0, 0.3745], ["Ga", 0.6667, 0.3333, 0.3745], ["Ga", 0.8333, 0.6667, 0.3745], ["Ga", 0.8333, 0.1667, 0.3745], ["N", 0.1667, 0.6667, 0.3609], ["N", 0.3333, 1.0, 0.3609], ["N", 0.1667, 0.1667, 0.3609], ["N", 0.3333, 0.5, 0.3609], ["N", 0.5, 0.8333, 0.3609], ["N", 0.5, 0.3333, 0.3609], ["N", 0.6667, 0.6667, 0.3609], ["N", 0.8333, 1.0, 0.3609], ["N", 0.6667, 0.1667, 0.3609], ["N", 0.8333, 0.5, 0.3609], ["N", 0.0, 0.8333, 0.3609], ["N", 1.0, 0.3333, 0.3609], ["H", 0.3333, 1.0, 0.3393], ["H", 0.1667, 0.1667, 0.3393], ["H", 0.3333, 0.5, 0.3393], ["H", 0.5, 0.8333, 0.3393], ["H", 0.6667, 0.6667, 0.3393], ["H", 0.6667, 0.1667, 0.3393], ["H", 0.8333, 0.5, 0.3393], ["H", 0.0, 0.8333, 0.3393], ["H", 1.0, 0.3333, 0.3393], ["Ga", 0.0031, 0.5068, 0.0], ["Ga", 0.1718, 0.8407, 0.0001], ["Ga", 0.0045, 0.0075, 0.002], ["Ga", 0.1703, 0.344, 0.0023], ["Ga", 0.3398, 0.6801, 0.0002], ["Ga", 0.3357, 0.1778, 0.9968], ["Ga", 0.5022, 0.5085, 0.9966], ["Ga", 0.676, 0.8422, 0.0016], ["Ga", 0.5141, 0.0134, 0.9963], ["Ga", 0.6686, 0.3438, 0.9994], ["Ga", 0.8367, 0.6753, 0.0003], ["Ga", 0.8391, 0.1775, 0.0008], ["N", 0.1703, 0.674, 0.0135], ["N", 0.3407, 0.0089, 0.0116], ["N", 0.171, 0.1753, 0.0141], ["N", 0.3401, 0.5121, 0.0133], ["N", 0.5081, 0.8449, 0.013], ["N", 0.5014, 0.3427, 0.0125], ["N", 0.6687, 0.671, 0.0134], ["N", 0.8389, 0.0101, 0.0146], ["N", 0.6719, 0.1781, 0.0133], ["N", 0.8366, 0.5084, 0.0133], ["N", 0.0048, 0.8393, 0.0138], ["N", 0.003, 0.3424, 0.0147], ["Ga", 0.1671, 0.6675, 0.055], ["Ga", 0.3354, 0.0021, 0.0536], ["Ga", 0.1683, 0.1678, 0.0551], ["Ga", 0.3355, 0.5021, 0.0547], ["Ga", 0.501, 0.8355, 0.0546], ["Ga", 0.4997, 0.3345, 0.054], ["Ga", 0.6661, 0.6661, 0.0548], ["Ga", 0.8341, 0.0015, 0.0556], ["Ga", 0.6666, 0.1676, 0.0546], ["Ga", 0.8335, 0.5006, 0.0548], ["Ga", 0.0007, 0.8336, 0.0552], ["Ga", 0.0001, 0.3343, 0.0556], ["N", 0.0, 0.5, 0.0686], ["N", 0.1667, 0.8333, 0.0686], ["N", 0.0, 0.0, 0.0686], ["N", 0.1667, 0.3333, 0.0686], ["N", 0.3333, 0.6667, 0.0686], ["N", 0.3333, 0.1667, 0.0686], ["N", 0.5, 0.5, 0.0686], ["N", 0.6667, 0.8333, 0.0686], ["N", 0.5, 0.0, 0.0686], ["N", 0.6667, 0.3333, 0.0686], ["N", 0.8333, 0.6667, 0.0686], ["N", 0.8333, 0.1667, 0.0686], ["Ga", 0.0, 0.5, 0.1101], ["Ga", 0.1667, 0.8333, 0.1101], ["Ga", 0.0, 0.0, 0.1101], ["Ga", 0.1667, 0.3333, 0.1101], ["Ga", 0.3333, 0.6667, 0.1101], ["Ga", 0.3333, 0.1667, 0.1101], ["Ga", 0.5, 0.5, 0.1101], ["Ga", 0.6667, 0.8333, 0.1101], ["Ga", 0.5, 0.0, 0.1101], ["Ga", 0.6667, 0.3333, 0.1101], ["Ga", 0.8333, 0.6667, 0.1101], ["Ga", 0.8333, 0.1667, 0.1101], ["N", 0.1667, 0.6667, 0.1237], ["N", 0.3333, 1.0, 0.1237], ["N", 0.1667, 0.1667, 0.1237], ["N", 0.3333, 0.5, 0.1237], ["N", 0.5, 0.8333, 0.1237], ["N", 0.5, 0.3333, 0.1237], ["N", 0.6667, 0.6667, 0.1237], ["N", 0.8333, 1.0, 0.1237], ["N", 0.6667, 0.1667, 0.1237], ["N", 0.8333, 0.5, 0.1237], ["N", 0.0, 0.8333, 0.1237], ["N", 1.0, 0.3333, 0.1237], ["Ga", 0.1667, 0.6667, 0.1651], ["Ga", 0.3333, 1.0, 0.1651], ["Ga", 0.1667, 0.1667, 0.1651], ["Ga", 0.3333, 0.5, 0.1651], ["Ga", 0.5, 0.8333, 0.1651], ["Ga", 0.5, 0.3333, 0.1651], ["Ga", 0.6667, 0.6667, 0.1651], ["Ga", 0.8333, 1.0, 0.1651], ["Ga", 0.6667, 0.1667, 0.1651], ["Ga", 0.8333, 0.5, 0.1651], ["Ga", 0.0, 0.8333, 0.1651], ["Ga", 1.0, 0.3333, 0.1651], ["N", 0.0, 0.5, 0.1787], ["N", 0.1667, 0.8333, 0.1787], ["N", 0.0, 0.0, 0.1787], ["N", 0.1667, 0.3333, 0.1787], ["N", 0.3333, 0.6667, 0.1787], ["N", 0.3333, 0.1667, 0.1787], ["N", 0.5, 0.5, 0.1787], ["N", 0.6667, 0.8333, 0.1787], ["N", 0.5, 0.0, 0.1787], ["N", 0.6667, 0.3333, 0.1787], ["N", 0.8333, 0.6667, 0.1787], ["N", 0.8333, 0.1667, 0.1787], ["Ga", 0.0, 0.5, 0.2202], ["Ga", 0.1667, 0.8333, 0.2202], ["Ga", 0.0, 0.0, 0.2202], ["Ga", 0.1667, 0.3333, 0.2202], ["Ga", 0.3333, 0.6667, 0.2202], ["Ga", 0.3333, 0.1667, 0.2202], ["Ga", 0.5, 0.5, 0.2202], ["Ga", 0.6667, 0.8333, 0.2202], ["Ga", 0.5, 0.0, 0.2202], ["Ga", 0.6667, 0.3333, 0.2202], ["Ga", 0.8333, 0.6667, 0.2202], ["Ga", 0.8333, 0.1667, 0.2202], ["N", 0.1667, 0.6667, 0.2337], ["N", 0.3333, 1.0, 0.2337], ["N", 0.1667, 0.1667, 0.2337], ["N", 0.3333, 0.5, 0.2337], ["N", 0.5, 0.8333, 0.2337], ["N", 0.5, 0.3333, 0.2337], ["N", 0.6667, 0.6667, 0.2337], ["N", 0.8333, 1.0, 0.2337], ["N", 0.6667, 0.1667, 0.2337], ["N", 0.8333, 0.5, 0.2337], ["N", 0.0, 0.8333, 0.2337], ["N", 1.0, 0.3333, 0.2337], ["H", 0.3333, 1.0, 0.2554], ["H", 0.1667, 0.1667, 0.2554], ["H", 0.3333, 0.5, 0.2554], ["H", 0.5, 0.8333, 0.2554], ["H", 0.6667, 0.6667, 0.2554], ["H", 0.6667, 0.1667, 0.2554], ["H", 0.8333, 0.5, 0.2554], ["H", 0.0, 0.8333, 0.2554], ["H", 1.0, 0.3333, 0.2554], ["O", 0.1541, 0.1361, 0.8104], ["N", 0.9076, 0.0855, 0.8547], ["Mg", 0.5008, 0.3377, 0.9408], ["Mg", 0.589, 0.5596, 0.7764], ["O", 0.7637, 0.7387, 0.854], ["Hf", 0.8904, 0.7711, 0.7713], ["Mg", 0.9627, 0.1172, 0.7154], ["Mg", 0.6613, 0.6521, 0.6521], ["O", 0.7657, 0.5946, 0.7969], ["Mg", 0.2655, 0.5753, 0.8242], ["Mg", 0.1165, 0.9933, 0.7108], ["O", 0.4592, 0.284, 0.6897], ["Mg", 0.0288, 0.4053, 0.7836], ["Mg", 0.618, 0.4272, 0.7111], ["O", 0.0351, 0.5849, 0.7768], ["N", 0.9442, 0.9525, 0.6868], ["O", 0.2508, 0.0797, 0.8691], ["Mg", 0.4661, 0.1147, 0.6995], ["O", 0.3446, 0.043, 0.7789], ["O", 0.1088, 0.5125, 0.8561], ["O", 0.5869, 0.1865, 0.8447], ["N", 0.0013, 0.482, 0.6378], ["O", 0.8411, 0.6891, 0.9602], ["N", 0.0221, 0.1849, 0.9164], ["Mg", 0.7409, 0.8876, 0.8722], ["Mg", 0.7009, 0.2109, 0.9437], ["Hf", 0.6639, 0.6785, 0.9362], ["Mg", 0.1415, 0.4454, 0.7008], ["Mg", 0.5009, 0.8334, 0.82], ["Hf", 0.1795, 0.7799, 0.7825], ["Mg", 0.3297, 0.4896, 0.6468], ["Mg", 0.1558, 0.1844, 0.948], ["Mg", 0.4623, 0.9677, 0.7559], ["Mg", 0.4996, 0.8179, 0.6492], ["N", 0.5471, 0.7051, 0.7959], ["Mg", 0.0088, 0.5098, 0.8927], ["N", 0.5745, 0.153, 0.7362], ["Mg", 0.9912, 0.3113, 0.6552], ["Hf", 0.672, 0.8814, 0.7704], ["Mg", 0.2516, 0.4919, 0.8803], ["N", 0.3096, 0.5148, 0.7276], ["N", 0.6032, 0.7876, 0.9091], ["N", 0.2943, 0.7686, 0.8141], ["O", 0.5124, 0.7611, 0.6878], ["N", 0.1912, 0.3356, 0.67], ["Mg", 0.3174, 0.5203, 0.946], ["Mg", 0.0111, 0.3455, 0.9401], ["O", 0.7112, 0.7285, 0.7459], ["O", 0.6008, 0.9257, 0.8543], ["N", 0.9927, 0.7692, 0.7345], ["Mg", 0.7032, 0.4026, 0.891], ["Mg", 0.383, 0.2914, 0.8704], ["O", 0.8369, 0.15, 0.6348], ["Hf", 0.656, 0.3915, 0.8265], ["Mg", 0.8333, 0.4886, 0.6526], ["Mg", 0.8307, 0.7652, 0.7095], ["N", 0.6647, 0.3287, 0.6371], ["O", 0.8479, 0.1874, 0.9614], ["Mg", 0.1691, 0.0552, 0.7751], ["O", 0.1793, 0.5197, 0.9154], ["Hf", 0.0573, 0.1074, 0.8833], ["Mg", 0.5334, 0.6266, 0.7187], ["Mg", 0.8898, 0.696, 0.8308], ["Mg", 0.0097, 0.8502, 0.9443], ["N", 0.4989, 0.52, 0.9553], ["Mg", 0.1654, 0.6565, 0.6506], ["O", 0.8366, 0.3665, 0.9123], ["O", 0.4013, 0.6336, 0.8562], ["O", 0.8351, 0.6652, 0.6366], ["Mg", 0.7448, 0.2028, 0.7781], ["Mg", 0.2772, 0.3627, 0.7568], ["Mg", 0.8474, 0.5244, 0.9416], ["Mg", 0.3625, 0.6291, 0.7686], ["O", 0.5169, 0.8204, 0.7412], ["O", 0.1706, 0.6396, 0.6925], ["N", 0.6112, 0.0055, 0.7931], ["O", 0.1572, 0.1556, 0.7367], ["N", 0.3117, 0.1537, 0.6343], ["N", 0.2256, 0.4384, 0.7928], ["Mg", 0.4684, 0.8026, 0.882], ["O", 0.6723, 0.8229, 0.6346], ["Mg", 0.8799, 0.7095, 0.8853], ["Hf", 0.7686, 0.2408, 0.717], ["N", 0.4878, 0.4064, 0.8343], ["Mg", 0.285, 0.3293, 0.8199], ["Mg", 0.3484, 0.0139, 0.9515], ["O", 0.0557, 0.7924, 0.8553], ["Mg", 0.1446, 0.9761, 0.8333], ["O", 0.2089, 0.3116, 0.8631], ["O", 0.6983, 0.8533, 0.9622], ["O", 0.6644, 0.6067, 0.6921], ["Mg", 0.1627, 0.7854, 0.713], ["Mg", 0.486, 0.3157, 0.6488], ["Mg", 0.7265, 0.1032, 0.8374], ["O", 0.7314, 0.5719, 0.911], ["Mg", 0.4956, 0.2443, 0.7603], ["O", 0.2644, 0.9665, 0.6929], ["O", 0.3302, 0.6538, 0.6336], ["N", 0.4849, 0.4104, 0.7464], ["O", 0.3431, 0.6967, 0.9603], ["O", 0.6464, 0.0967, 0.686], ["O", 0.1685, 0.3544, 0.9634], ["Mg", 0.4453, 0.0859, 0.8767], ["Mg", 0.1548, 0.8808, 0.8912], ["O", 0.8071, 0.5034, 0.8553], ["Mg", 0.3494, 0.7062, 0.7135], ["N", 0.4802, 0.9751, 0.6356], ["O", 0.8981, 0.247, 0.8106], ["Mg", 0.3234, 0.3334, 0.7043], ["O", 0.9957, 0.9103, 0.9032], ["Mg", 0.839, 0.9862, 0.6513], ["N", 0.3276, 0.1775, 0.9567], ["Mg", 0.1636, 0.67, 0.9416], ["Mg", 0.0175, 0.3069, 0.8462], ["O", 0.8889, 0.3393, 0.7525], ["O", 0.4979, 0.4963, 0.6339], ["O", 0.952, 0.2755, 0.6971], ["Mg", 0.5673, 0.6255, 0.8383], ["O", 0.627, 0.2806, 0.7916], ["O", 0.6751, 0.3609, 0.9596], ["Mg", 0.3141, 0.986, 0.6488], ["O", 0.3316, 0.8755, 0.8827], ["Mg", 0.6573, 0.148, 0.6464], ["O", 0.1463, 0.8163, 0.6352], ["O", 0.5058, 0.2697, 0.8982], ["O", 0.0034, 0.0056, 0.9628], ["Mg", 0.1972, 0.7354, 0.8524], ["O", 0.0344, 0.6843, 0.9102], ["O", 0.1725, 0.8418, 0.9592], ["O", 0.2811, 0.7957, 0.7452], ["Mg", 0.8608, 0.0327, 0.9442], ["Mg", 0.4909, 0.0891, 0.8082], ["Mg", 0.1541, 0.1564, 0.6514], ["Mg", 0.9543, 0.0858, 0.8113], ["Mg", 0.5296, 0.8508, 0.9451], ["O", 0.8018, 0.4369, 0.7068], ["O", 0.8772, 0.946, 0.7808], ["O", 0.9981, 0.0042, 0.6302], ["N", 0.0554, 0.8541, 0.7979], ["Mg", 0.6286, 0.9374, 0.7078], ["N", 0.5302, 0.0255, 0.9555], ["Mg", 0.9303, 0.5338, 0.7403], ["O", 0.003, 0.5105, 0.9608], ["O", 0.7812, 0.0517, 0.7345], ["Mg", 0.994, 0.8458, 0.6492]]}, "structure_after_r2scan": {"lattice_angstrom": [[9.567, 5.524, 0.0], [-9.567, 5.524, 0.0], [0.0, 0.0, 47.185]], "sites_fractional": [["Ga", 0.9968, 0.4917, 0.5981], ["Ga", 0.163, 0.8274, 0.5949], ["Ga", 0.9977, 0.9963, 0.5918], ["Ga", 0.1631, 0.3271, 0.5862], ["Ga", 0.331, 0.6652, 0.5939], ["Ga", 0.3299, 0.1583, 0.5961], ["Ga", 0.5011, 0.492, 0.5942], ["Ga", 0.6654, 0.8275, 0.5947], ["Ga", 0.4919, 0.9912, 0.5967], ["Ga", 0.6643, 0.3272, 0.5975], ["Ga", 0.8324, 0.6601, 0.5953], ["Ga", 0.8292, 0.1581, 0.5949], ["N", 0.1627, 0.6603, 0.5816], ["N", 0.3276, 0.992, 0.5805], ["N", 0.1648, 0.1619, 0.5794], ["N", 0.3329, 0.4962, 0.5816], ["N", 0.4996, 0.8267, 0.581], ["N", 0.4974, 0.3266, 0.5809], ["N", 0.6662, 0.6612, 0.5816], ["N", 0.829, 0.9937, 0.5804], ["N", 0.6641, 0.1599, 0.5818], ["N", 0.8331, 0.4956, 0.5818], ["N", 0.9968, 0.8273, 0.5811], ["N", 0.9951, 0.3263, 0.5809], ["Ga", 0.1654, 0.666, 0.5402], ["Ga", 0.333, 0.9989, 0.5399], ["Ga", 0.1675, 0.1645, 0.5383], ["Ga", 0.3356, 0.5018, 0.5389], ["Ga", 0.5006, 0.834, 0.5399], ["Ga", 0.5003, 0.3318, 0.5401], ["Ga", 0.6675, 0.6665, 0.5399], ["Ga", 0.832, 0.9995, 0.5393], ["Ga", 0.6654, 0.1659, 0.5406], ["Ga", 0.8328, 0.4989, 0.5406], ["Ga", 0.9997, 0.8314, 0.5396], ["Ga", 0.9967, 0.333, 0.539], ["N", 0.0, 0.5, 0.526], ["N", 0.1667, 0.8333, 0.526], ["N", 0.0, 0.0, 0.526], ["N", 0.1667, 0.3333, 0.526], ["N", 0.3333, 0.6667, 0.526], ["N", 0.3333, 0.1667, 0.526], ["N", 0.5, 0.5, 0.526], ["N", 0.6667, 0.8333, 0.526], ["N", 0.5, 0.0, 0.526], ["N", 0.6667, 0.3333, 0.526], ["N", 0.8333, 0.6667, 0.526], ["N", 0.8333, 0.1667, 0.526], ["Ga", 0.0, 0.5, 0.4845], ["Ga", 0.1667, 0.8333, 0.4845], ["Ga", 0.0, 0.0, 0.4845], ["Ga", 0.1667, 0.3333, 0.4845], ["Ga", 0.3333, 0.6667, 0.4845], ["Ga", 0.3333, 0.1667, 0.4845], ["Ga", 0.5, 0.5, 0.4845], ["Ga", 0.6667, 0.8333, 0.4845], ["Ga", 0.5, 0.0, 0.4845], ["Ga", 0.6667, 0.3333, 0.4845], ["Ga", 0.8333, 0.6667, 0.4845], ["Ga", 0.8333, 0.1667, 0.4845], ["N", 0.1667, 0.6667, 0.471], ["N", 0.3333, 1.0, 0.471], ["N", 0.1667, 0.1667, 0.471], ["N", 0.3333, 0.5, 0.471], ["N", 0.5, 0.8333, 0.471], ["N", 0.5, 0.3333, 0.471], ["N", 0.6667, 0.6667, 0.471], ["N", 0.8333, 1.0, 0.471], ["N", 0.6667, 0.1667, 0.471], ["N", 0.8333, 0.5, 0.471], ["N", 0.0, 0.8333, 0.471], ["N", 1.0, 0.3333, 0.471], ["Ga", 0.1667, 0.6667, 0.4295], ["Ga", 0.3333, 1.0, 0.4295], ["Ga", 0.1667, 0.1667, 0.4295], ["Ga", 0.3333, 0.5, 0.4295], ["Ga", 0.5, 0.8333, 0.4295], ["Ga", 0.5, 0.3333, 0.4295], ["Ga", 0.6667, 0.6667, 0.4295], ["Ga", 0.8333, 1.0, 0.4295], ["Ga", 0.6667, 0.1667, 0.4295], ["Ga", 0.8333, 0.5, 0.4295], ["Ga", 0.0, 0.8333, 0.4295], ["Ga", 1.0, 0.3333, 0.4295], ["N", 0.0, 0.5, 0.4159], ["N", 0.1667, 0.8333, 0.4159], ["N", 0.0, 0.0, 0.4159], ["N", 0.1667, 0.3333, 0.4159], ["N", 0.3333, 0.6667, 0.4159], ["N", 0.3333, 0.1667, 0.4159], ["N", 0.5, 0.5, 0.4159], ["N", 0.6667, 0.8333, 0.4159], ["N", 0.5, 0.0, 0.4159], ["N", 0.6667, 0.3333, 0.4159], ["N", 0.8333, 0.6667, 0.4159], ["N", 0.8333, 0.1667, 0.4159], ["Ga", 0.0, 0.5, 0.3745], ["Ga", 0.1667, 0.8333, 0.3745], ["Ga", 0.0, 0.0, 0.3745], ["Ga", 0.1667, 0.3333, 0.3745], ["Ga", 0.3333, 0.6667, 0.3745], ["Ga", 0.3333, 0.1667, 0.3745], ["Ga", 0.5, 0.5, 0.3745], ["Ga", 0.6667, 0.8333, 0.3745], ["Ga", 0.5, 0.0, 0.3745], ["Ga", 0.6667, 0.3333, 0.3745], ["Ga", 0.8333, 0.6667, 0.3745], ["Ga", 0.8333, 0.1667, 0.3745], ["N", 0.1667, 0.6667, 0.3609], ["N", 0.3333, 1.0, 0.3609], ["N", 0.1667, 0.1667, 0.3609], ["N", 0.3333, 0.5, 0.3609], ["N", 0.5, 0.8333, 0.3609], ["N", 0.5, 0.3333, 0.3609], ["N", 0.6667, 0.6667, 0.3609], ["N", 0.8333, 1.0, 0.3609], ["N", 0.6667, 0.1667, 0.3609], ["N", 0.8333, 0.5, 0.3609], ["N", 0.0, 0.8333, 0.3609], ["N", 1.0, 0.3333, 0.3609], ["H", 0.3333, 1.0, 0.3393], ["H", 0.1667, 0.1667, 0.3393], ["H", 0.3333, 0.5, 0.3393], ["H", 0.5, 0.8333, 0.3393], ["H", 0.6667, 0.6667, 0.3393], ["H", 0.6667, 0.1667, 0.3393], ["H", 0.8333, 0.5, 0.3393], ["H", 0.0, 0.8333, 0.3393], ["H", 1.0, 0.3333, 0.3393], ["Ga", 0.0013, 0.5037, 0.0004], ["Ga", 0.17, 0.8378, 0.0004], ["Ga", 0.0027, 0.0046, 0.0024], ["Ga", 0.1683, 0.3411, 0.0026], ["Ga", 0.3379, 0.6772, 0.0006], ["Ga", 0.334, 0.1748, 0.9974], ["Ga", 0.4998, 0.5051, 0.9971], ["Ga", 0.6744, 0.8394, 0.0019], ["Ga", 0.5125, 0.0103, 0.9966], ["Ga", 0.6672, 0.3412, 0.9998], ["Ga", 0.8347, 0.6722, 0.0007], ["Ga", 0.8375, 0.1744, 0.0011], ["N", 0.1688, 0.6715, 0.0136], ["N", 0.3392, 0.0059, 0.0119], ["N", 0.1692, 0.1728, 0.0143], ["N", 0.3382, 0.5095, 0.0135], ["N", 0.5067, 0.8419, 0.0132], ["N", 0.5004, 0.3403, 0.0128], ["N", 0.6671, 0.6684, 0.0136], ["N", 0.8373, 0.0075, 0.0147], ["N", 0.6708, 0.1757, 0.0134], ["N", 0.8354, 0.506, 0.0135], ["N", 0.0032, 0.8367, 0.014], ["N", 0.0014, 0.3397, 0.0149], ["Ga", 0.1669, 0.6672, 0.055], ["Ga", 0.3351, 0.0016, 0.0538], ["Ga", 0.168, 0.1675, 0.0552], ["Ga", 0.3352, 0.5018, 0.0548], ["Ga", 0.5007, 0.8352, 0.0547], ["Ga", 0.4996, 0.3343, 0.0542], ["Ga", 0.6658, 0.6657, 0.0549], ["Ga", 0.8338, 0.0013, 0.0557], ["Ga", 0.6663, 0.1674, 0.0546], ["Ga", 0.8333, 0.5003, 0.0549], ["Ga", 0.0005, 0.8332, 0.0553], ["Ga", 0.9998, 0.334, 0.0556], ["N", 0.0, 0.5, 0.0686], ["N", 0.1667, 0.8333, 0.0686], ["N", 0.0, 0.0, 0.0686], ["N", 0.1667, 0.3333, 0.0686], ["N", 0.3333, 0.6667, 0.0686], ["N", 0.3333, 0.1667, 0.0686], ["N", 0.5, 0.5, 0.0686], ["N", 0.6667, 0.8333, 0.0686], ["N", 0.5, 0.0, 0.0686], ["N", 0.6667, 0.3333, 0.0686], ["N", 0.8333, 0.6667, 0.0686], ["N", 0.8333, 0.1667, 0.0686], ["Ga", 0.0, 0.5, 0.1101], ["Ga", 0.1667, 0.8333, 0.1101], ["Ga", 0.0, 0.0, 0.1101], ["Ga", 0.1667, 0.3333, 0.1101], ["Ga", 0.3333, 0.6667, 0.1101], ["Ga", 0.3333, 0.1667, 0.1101], ["Ga", 0.5, 0.5, 0.1101], ["Ga", 0.6667, 0.8333, 0.1101], ["Ga", 0.5, 0.0, 0.1101], ["Ga", 0.6667, 0.3333, 0.1101], ["Ga", 0.8333, 0.6667, 0.1101], ["Ga", 0.8333, 0.1667, 0.1101], ["N", 0.1667, 0.6667, 0.1237], ["N", 0.3333, 1.0, 0.1237], ["N", 0.1667, 0.1667, 0.1237], ["N", 0.3333, 0.5, 0.1237], ["N", 0.5, 0.8333, 0.1237], ["N", 0.5, 0.3333, 0.1237], ["N", 0.6667, 0.6667, 0.1237], ["N", 0.8333, 1.0, 0.1237], ["N", 0.6667, 0.1667, 0.1237], ["N", 0.8333, 0.5, 0.1237], ["N", 0.0, 0.8333, 0.1237], ["N", 1.0, 0.3333, 0.1237], ["Ga", 0.1667, 0.6667, 0.1651], ["Ga", 0.3333, 1.0, 0.1651], ["Ga", 0.1667, 0.1667, 0.1651], ["Ga", 0.3333, 0.5, 0.1651], ["Ga", 0.5, 0.8333, 0.1651], ["Ga", 0.5, 0.3333, 0.1651], ["Ga", 0.6667, 0.6667, 0.1651], ["Ga", 0.8333, 1.0, 0.1651], ["Ga", 0.6667, 0.1667, 0.1651], ["Ga", 0.8333, 0.5, 0.1651], ["Ga", 0.0, 0.8333, 0.1651], ["Ga", 1.0, 0.3333, 0.1651], ["N", 0.0, 0.5, 0.1787], ["N", 0.1667, 0.8333, 0.1787], ["N", 0.0, 0.0, 0.1787], ["N", 0.1667, 0.3333, 0.1787], ["N", 0.3333, 0.6667, 0.1787], ["N", 0.3333, 0.1667, 0.1787], ["N", 0.5, 0.5, 0.1787], ["N", 0.6667, 0.8333, 0.1787], ["N", 0.5, 0.0, 0.1787], ["N", 0.6667, 0.3333, 0.1787], ["N", 0.8333, 0.6667, 0.1787], ["N", 0.8333, 0.1667, 0.1787], ["Ga", 0.0, 0.5, 0.2202], ["Ga", 0.1667, 0.8333, 0.2202], ["Ga", 0.0, 0.0, 0.2202], ["Ga", 0.1667, 0.3333, 0.2202], ["Ga", 0.3333, 0.6667, 0.2202], ["Ga", 0.3333, 0.1667, 0.2202], ["Ga", 0.5, 0.5, 0.2202], ["Ga", 0.6667, 0.8333, 0.2202], ["Ga", 0.5, 0.0, 0.2202], ["Ga", 0.6667, 0.3333, 0.2202], ["Ga", 0.8333, 0.6667, 0.2202], ["Ga", 0.8333, 0.1667, 0.2202], ["N", 0.1667, 0.6667, 0.2337], ["N", 0.3333, 1.0, 0.2337], ["N", 0.1667, 0.1667, 0.2337], ["N", 0.3333, 0.5, 0.2337], ["N", 0.5, 0.8333, 0.2337], ["N", 0.5, 0.3333, 0.2337], ["N", 0.6667, 0.6667, 0.2337], ["N", 0.8333, 1.0, 0.2337], ["N", 0.6667, 0.1667, 0.2337], ["N", 0.8333, 0.5, 0.2337], ["N", 0.0, 0.8333, 0.2337], ["N", 1.0, 0.3333, 0.2337], ["H", 0.3333, 1.0, 0.2554], ["H", 0.1667, 0.1667, 0.2554], ["H", 0.3333, 0.5, 0.2554], ["H", 0.5, 0.8333, 0.2554], ["H", 0.6667, 0.6667, 0.2554], ["H", 0.6667, 0.1667, 0.2554], ["H", 0.8333, 0.5, 0.2554], ["H", 0.0, 0.8333, 0.2554], ["H", 1.0, 0.3333, 0.2554], ["O", 0.1445, 0.12, 0.8121], ["N", 0.8979, 0.0731, 0.8561], ["Mg", 0.4984, 0.3324, 0.9412], ["Mg", 0.5772, 0.5428, 0.7771], ["O", 0.7561, 0.7243, 0.8545], ["Hf", 0.8781, 0.7559, 0.773], ["Mg", 0.9539, 0.103, 0.7164], ["Mg", 0.6596, 0.649, 0.6525], ["O", 0.7541, 0.5747, 0.7977], ["Mg", 0.2554, 0.5617, 0.8244], ["Mg", 0.1187, 0.9919, 0.7109], ["O", 0.4571, 0.2797, 0.6903], ["Mg", 0.0191, 0.3864, 0.7849], ["Mg", 0.6114, 0.4246, 0.7126], ["O", 0.0266, 0.5675, 0.7801], ["N", 0.9437, 0.9432, 0.6873], ["O", 0.2416, 0.0635, 0.8704], ["Mg", 0.4628, 0.1089, 0.7004], ["O", 0.3312, 0.0243, 0.7794], ["O", 0.099, 0.4984, 0.8569], ["O", 0.5738, 0.1691, 0.8457], ["N", 0.0012, 0.4783, 0.6374], ["O", 0.8369, 0.6831, 0.9608], ["N", 0.0198, 0.1794, 0.9169], ["Mg", 0.7339, 0.8751, 0.8726], ["Mg", 0.6979, 0.2056, 0.9442], ["Hf", 0.6596, 0.6711, 0.9367], ["Mg", 0.136, 0.4368, 0.7012], ["Mg", 0.491, 0.8166, 0.8209], ["Hf", 0.1686, 0.7651, 0.7839], ["Mg", 0.3256, 0.4862, 0.646], ["Mg", 0.1531, 0.1793, 0.9486], ["Mg", 0.449, 0.9487, 0.7572], ["Mg", 0.4986, 0.8165, 0.6496], ["N", 0.5372, 0.689, 0.7965], ["Mg", 0.0021, 0.5011, 0.8934], ["N", 0.5688, 0.1322, 0.7372], ["Mg", 0.9874, 0.3071, 0.6554], ["Hf", 0.6635, 0.8683, 0.7713], ["Mg", 0.242, 0.4772, 0.8806], ["N", 0.3075, 0.5044, 0.7271], ["N", 0.5986, 0.7789, 0.9098], ["N", 0.2856, 0.7586, 0.8155], ["O", 0.5071, 0.7616, 0.6883], ["N", 0.1877, 0.3327, 0.6695], ["Mg", 0.313, 0.5148, 0.9463], ["Mg", 0.0068, 0.3389, 0.9404], ["O", 0.7029, 0.715, 0.7469], ["O", 0.591, 0.9097, 0.855], ["N", 0.9828, 0.7519, 0.737], ["Mg", 0.6959, 0.3897, 0.8915], ["Mg", 0.3748, 0.2758, 0.8707], ["O", 0.8346, 0.1458, 0.635], ["Hf", 0.6457, 0.375, 0.8268], ["Mg", 0.8337, 0.4889, 0.6495], ["Mg", 0.8287, 0.7571, 0.7108], ["N", 0.6624, 0.3253, 0.6368], ["O", 0.845, 0.1814, 0.9618], ["Mg", 0.1556, 0.0392, 0.7763], ["O", 0.1757, 0.5139, 0.9157], ["Hf", 0.0496, 0.0969, 0.884], ["Mg", 0.5334, 0.633, 0.7188], ["Mg", 0.8822, 0.6767, 0.8316], ["Mg", 0.0049, 0.8436, 0.9449], ["N", 0.4943, 0.5141, 0.9557], ["Mg", 0.1635, 0.6532, 0.6507], ["O", 0.832, 0.3573, 0.9132], ["O", 0.3914, 0.6185, 0.8566], ["O", 0.8337, 0.6646, 0.6363], ["Mg", 0.7306, 0.1837, 0.7781], ["Mg", 0.2702, 0.3478, 0.7567], ["Mg", 0.8453, 0.5193, 0.9417], ["Mg", 0.3546, 0.6146, 0.7685], ["O", 0.5072, 0.804, 0.742], ["O", 0.1656, 0.6312, 0.6924], ["N", 0.6005, 0.9888, 0.7943], ["O", 0.144, 0.1398, 0.7387], ["N", 0.3114, 0.1499, 0.6347], ["N", 0.2183, 0.424, 0.793], ["Mg", 0.4596, 0.7865, 0.8827], ["O", 0.6706, 0.8199, 0.635], ["Mg", 0.8707, 0.6975, 0.8859], ["Hf", 0.7656, 0.2357, 0.7177], ["N", 0.4794, 0.3915, 0.8349], ["Mg", 0.2759, 0.3148, 0.8203], ["Mg", 0.3459, 0.0098, 0.952], ["O", 0.0462, 0.7752, 0.8569], ["Mg", 0.133, 0.9598, 0.8347], ["O", 0.2016, 0.2978, 0.8638], ["O", 0.6948, 0.8468, 0.9627], ["O", 0.6597, 0.6036, 0.6927], ["Mg", 0.1511, 0.7712, 0.7143], ["Mg", 0.4852, 0.3127, 0.6492], ["Mg", 0.7145, 0.086, 0.8373], ["O", 0.7227, 0.5592, 0.9117], ["Mg", 0.486, 0.2253, 0.7607], ["O", 0.2616, 0.9559, 0.6943], ["O", 0.3297, 0.6532, 0.6336], ["N", 0.4757, 0.3924, 0.7477], ["O", 0.3396, 0.6914, 0.9608], ["O", 0.6431, 0.0959, 0.6861], ["O", 0.1646, 0.3493, 0.9639], ["Mg", 0.4374, 0.0706, 0.8781], ["Mg", 0.145, 0.8672, 0.8922], ["O", 0.798, 0.4855, 0.8558], ["Mg", 0.3413, 0.6965, 0.7139], ["N", 0.479, 0.9734, 0.6356], ["O", 0.8877, 0.2305, 0.8116], ["Mg", 0.3254, 0.3383, 0.7035], ["O", 0.9855, 0.8987, 0.904], ["Mg", 0.8369, 0.9822, 0.6521], ["N", 0.3253, 0.1736, 0.9574], ["Mg", 0.1599, 0.664, 0.9419], ["Mg", 0.0031, 0.2927, 0.8474], ["O", 0.8804, 0.3241, 0.7541], ["O", 0.496, 0.4937, 0.6342], ["O", 0.9465, 0.2648, 0.6977], ["Mg", 0.559, 0.6106, 0.8387], ["O", 0.6131, 0.2606, 0.7925], ["O", 0.6728, 0.356, 0.9602], ["Mg", 0.3124, 0.9815, 0.6493], ["O", 0.3222, 0.8596, 0.8845], ["Mg", 0.656, 0.1458, 0.6465], ["O", 0.1442, 0.8132, 0.6354], ["O", 0.4984, 0.2567, 0.8992], ["O", 0.0003, 0.0002, 0.9633], ["Mg", 0.1905, 0.7226, 0.8536], ["O", 0.0235, 0.6723, 0.9118], ["O", 0.1696, 0.837, 0.9596], ["O", 0.2687, 0.7756, 0.7464], ["Mg", 0.8572, 0.0264, 0.9443], ["Mg", 0.4773, 0.0695, 0.8093], ["Mg", 0.1532, 0.1549, 0.6509], ["Mg", 0.9459, 0.0719, 0.8129], ["Mg", 0.5262, 0.8447, 0.9454], ["O", 0.791, 0.4283, 0.7111], ["O", 0.8671, 0.9322, 0.7826], ["O", 0.9956, 0.0014, 0.6305], ["N", 0.042, 0.836, 0.7999], ["Mg", 0.6146, 0.9363, 0.7096], ["N", 0.5277, 0.0203, 0.9559], ["Mg", 0.9152, 0.5196, 0.7447], ["O", 0.0002, 0.5049, 0.9614], ["O", 0.7736, 0.0367, 0.7353], ["Mg", 0.9924, 0.8439, 0.6499]]}, "definitions": "The barrier for holes is the channel's valence edge less the insulator's, and that for electrons is the insulator's conduction edge less the channel's. By our own rule, the glass's valence edge passes over one filled level for every 20 anions, which in oxides usually puts it 0.2 to 0.7 eV under the highest, and with nitrogen can put it further. Its conduction edge passes over up to as many empty levels that are spread over fewer than ten atoms.", "run_times": ["r²SCAN and HSE06 on the channel's crystal (4 atoms): 11 s on 16 vCPUs (Intel Xeon).", "melt, quench and vibrations of the glass with PET-MAD, 6 runs (135 atoms): 2,556 to 2,738 s each on 4 vCPUs (AMD EPYC).", "r²SCAN relaxation of the glass in the DFT code, 6 runs (135 atoms): 140 to 1,741 s each on 16 vCPUs (AMD EPYC, Intel Xeon).", "levels of the glass in the DFT code, once with HSE06 and twice with dielectric-dependent PBE0, 6 runs (135 atoms): 454 to 996 s each on 16 vCPUs (AMD EPYC, Intel Xeon).", "melt and quench of the insulator on the channel with PET-MAD, 10 runs (313 atoms): 1,336 to 3,132 s each on 16 vCPUs (AMD EPYC).", "r²SCAN relaxation of the stack in the DFT code, 10 runs (403 atoms): 524 to 1,206 s each on 16 vCPUs (AMD EPYC, Intel Xeon)."]}